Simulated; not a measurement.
{"formula": "Mn2RuIr9", "space_group": "P4/mmm", "property": "magnetic ground state among collinear orders", "method": {"name": "r²SCAN", "program": "dft", "known_error": "On metals of V to Ni other than oxides and halides in our tests, it told rightly whether a magnet has a net moment or is an antiferromagnet in 82 of 96, made strong magnets' net moments 14% too large on average, and gave moments to 13 of 22 that have no magnetic order. Its competing phases and elements may have used any of our builds. Put on one zero, their energies agreed within 0.13 meV per atom in nine of ten, but about one magnetic run in fifty ended in another state."}, "notes": ["The moments are spins alone, and a site's is that within a sphere whose radius is about 0.4 of its atom's shortest bond.", "A label such as Ir3 counts that element's sites, in the structure's order.", "The values with spin–orbit coupling rest on a further run, with no atom moved and the spins started along c. All the others leave it out.", "Plain r²SCAN's moments in the antiferromagnetic metals that we tested were about right where the measured ones are large, but 1 to 2 μB too high where those are about 2 μB or less. Plain r²SCAN also gives moments, small or large, to many metals that have no magnetic order."], "caution": "Some of these results are doubtful; see the notes after them.", "values": {"magnetic_order": "antiferromagnetic", "kind_of_order_is_decided_in_this_method": true, "net_moment_μB_per_formula_unit": 0.0, "site_moments_μB": {"Mn": [3.46, -3.46], "Ir3": [0.09, -0.09], "Ir4": [0.11, -0.11]}, "with_spin_orbit": {"sizes_of_spin_moments_μB": {"Mn": 3.47}}, "without_it_on_the_same_k_points": {"sizes_of_spin_moments_μB": {"Mn": 3.48}}, "list_of_orders": [{"order": "the ground state's order (spins opposed in all of the Mn–Mn pairs at 3.75 Å, none at 3.82 Å and all at 7.76 Å)", "energy_meV_per_magnetic_atom": -55}, {"order": "spins opposed in all of the Mn–Mn pairs at 3.75 Å, none at 3.82 Å and none at 7.76 Å", "energy_meV_per_magnetic_atom": -21}, {"order": "spins opposed in none of the Mn–Mn pairs at 3.75 Å, half at 3.82 Å and all at 7.76 Å", "energy_meV_per_magnetic_atom": -11.9}, {"order": "spins opposed in none of the Mn–Mn pairs at 3.75 Å, none at 3.82 Å and all at 7.76 Å", "energy_meV_per_magnetic_atom": -7.3}, {"order": "parallel spins", "energy_meV_per_magnetic_atom": 0}]}, "structure": {"cell": {"a": 3.819, "c": 11.497}, "sites": [["Mn", "2g", 0, 0, 0.3354], ["Ru", "1a", 0, 0, 0], ["Ir", "1c", 0.5, 0.5, 0], ["Ir", "2e", 0, 0.5, 0.5], ["Ir", "2h", 0.5, 0.5, 0.333], ["Ir", "4i", 0, 0.5, 0.165]], "relaxed_in": "r²SCAN", "starting_structure": "a calculated one from the Alexandria database"}, "ground_state": {"method": "r²SCAN", "program": "dft", "energy_above_hull_meV_per_atom": 4}, "notes_on_the_results": {"notes": ["By their coarse meshes of k-points, the list's energies can be several meV off.", "Spins are opposed in all of the Mn–Mn pairs at 3.78 Å and in none at 3.82 Å. The spins form alternating (001) layers, 3.8 to 7.7 Å apart.", "This is the lowest state found from 12 collinear starts. The list's distances and energies, per Mn, are from rougher runs with fewer k-points, on the structure relaxed from parallel spins. With the two compared states relaxed and with the full k-points, this state lies 53 meV per Mn below parallel spins. The list leaves out further states, from +6.8 up."]}}